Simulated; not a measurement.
{"formula": "MgInCrO4", "space_group": "P4_122", "property": "altermagnetism and spin splitting", "method": {"name": "r²SCAN+U (U = 1 eV on Cr)", "program": "dft", "known_error": "Its classing of a given order agreed with a second analysis for all 137 antiferromagnets in our tests, so it is as sure as the calculated order and structure."}, "notes": ["The remaining notes are on the crystal's structure and ground state.", "In our tests on oxides, the gap in r²SCAN with a U missed measured ones by 0.5 eV on average, and was about as often too wide as too narrow.", "r²SCAN+U can choose the wrong magnetic order, or give one to a crystal that really has none."], "values": {"is_altermagnet": false, "largest_spin_moment_within_a_sphere_μB": 2.45, "best_other_order_less_best_altermagnet_meV_per_magnetic_atom": -3.5}, "structure": {"cell": {"a": 6.083, "c": 8.568}, "sites": [["Mg", "4a", 0, 0.2488, 0], ["In", "4c", 0.2505, 0.2505, 0.375], ["Cr", "4b", 0.5, 0.2495, 0], ["O", "8d", 0.0292, 0.259, 0.7579], ["O", "8d", 0.2583, 0.4753, 0.983]], "relaxed_in": "r²SCAN+U (U = 1 eV on Cr)", "starting_structure": "a calculated one from the Open Quantum Materials Database"}, "ground_state": {"method": "r²SCAN+U", "program": "dft", "energy_above_hull_meV_per_atom": 24, "magnetic_order": "antiferromagnetic"}, "notes_on_the_results": {"notes": ["In the calculated order, spins are parallel out to 3.04 Å, and opposed in 3/4 of the Cr–Cr pairs at 5.26 Å and in all at 6.08 Å. The real crystal's pattern can be another.", "It isn't an altermagnet, since a translation takes one spin's atoms to the other's, which makes the two spins' bands the same at every k-point. Of the orders that were searched, the best altermagnet lies 3.5 meV per Cr higher. That compares the best order of each sort on the structure and k-points of the search's rougher runs, and so leaves out what each gains by relaxing."]}}